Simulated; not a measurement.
{"formula": "Co5Ni2Rh2", "space_group": "P-1", "property": "orbital make-up of the electronic states", "method": {"name": "r²SCAN, with Löwdin's projections of the states", "program": "our DFT code", "known_error": "In our tests on 61 crystals, our DFT code and VASP agreed within 0.05 eV on a centre and 1 point on a share nine times in ten, but another choice of orbitals often changes a share by 10 to 60% of itself, and typically moves a centre by 0.1 eV, or by 0.3 for an early metal's d and 0.7 for a metal's p."}, "notes": ["Our DFT code projects the states on free atoms' orbitals, made orthogonal by Löwdin's method, and our own script averages over energy, so counts and shares are approximate.", "A shell's centre is the mean energy of the middle 80% of its filled states, over all its element's atoms, and its marks are the means around their 10% and 90% points. Its count includes its share of the bonds, so a formally empty shell has one too.", "Energies are from the Fermi level, and states are counted down to −12 eV. A shell may have gaps between its marks, so its centre is a mean and needn't be a level. Weight in a distant band can pull a mark far out, and the centre too.", "Densities of states are of both spins, and are converged to about 5%, except beside narrow peaks and in dips. Those at the Fermi level are averaged over about 0.1 eV, so beside a steep edge they take in its tail.", "The rest of the states lies in shells that aren't named, such as most elements' outer s, or in no orbital, as between the atoms. Most metals' empty p shells aren't projected on, so their neighbours' counts and shares take in part of that weight.", "The remaining notes are on the crystal's structure and ground state.", "r²SCAN puts the magnetic metals Cr, Fe and Co too low in energy beside many of their compounds, so one that has been made can seem unstable, most of all where that element is among its competing phases.", "r²SCAN can give a metal moments that are too large, or that the real one lacks, and can choose the wrong order."], "caution": "The crystal's structure or ground state is in some doubt; see the notes after the results.", "values": {"filled_shells": {"Co 3d": {"electrons_per_atom": 7.7, "centre_eV": -2.97, "lower_mark_eV": -5.1, "upper_mark_eV": -0.9}, "Ni 3d": {"electrons_per_atom": 8.8, "centre_eV": -2.31, "lower_mark_eV": -4.3, "upper_mark_eV": -0.8}, "Rh 4d": {"electrons_per_atom": 8.4, "centre_eV": -3.17, "lower_mark_eV": -5.5, "upper_mark_eV": -0.8}}, "states_at_the_fermi_level_per_eV_per_atom": 0.88, "mean_states_per_eV_per_atom_in_ranges_from_the_fermi_level": {"−1.5 to 0 eV": 1.32, "−0.3 to 0 eV": 0.87, "0 to 0.3 eV": 0.94, "0 to 1.5 eV": 1.07}, "shares_at_the_fermi_level_percent": {"Co 3d": 55, "Ni 3d": 18, "Rh 4d": 17, "the rest": 10}, "states_at_the_fermi_level_per_eV_per_atom_of_its_element": {"Co 3d": 0.87, "Ni 3d": 0.73, "Rh 4d": 0.66}}, "structure": {"cell": {"a": 4.377, "b": 4.426, "c": 5.695, "alpha": 82.8, "beta": 74.75, "gamma": 79.56}, "sites": [["Co", "1a", 0, 0, 0], ["Co", "2i", 0.3346, 0.6576, 0.6793], ["Co", "2i", 0.4429, 0.8917, 0.2096], ["Ni", "2i", 0.2253, 0.4444, 0.1031], ["Rh", "2i", 0.1239, 0.2188, 0.5577]], "relaxed_in": "r²SCAN", "starting_structure": "a calculated one from the Alexandria database"}, "ground_state": {"method": "r²SCAN", "program": "our DFT code", "energy_above_hull_meV_per_atom": 47, "magnetic_order": "ferromagnetic"}, "notes_on_the_results": {"notes": ["Within 1.5 eV of the Fermi level the density of states, per eV and atom and averaged over about 0.1 eV, is highest (2.05) at −1.35 eV. Within 1.5 eV of the Fermi level it is lowest (0.39) at the upper end of that range.", "The remaining notes are on the crystal's structure and ground state.", "The ground state leaves out spin–orbit coupling, which is strong on Rh, and can change or remove the moments, and with them the order and any gap."]}, "run_times": {"this_property": ["Our DFT code, r²SCAN single point with density of states (9 atoms, 504 k-points, 2,880-point k-mesh for the density of states, spin-polarised): 2.9 min on 16 vCPUs (AMD EPYC)."]}}